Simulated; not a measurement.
{"formula": "Ce3Co11B4", "space_group": "P6/mmm", "property": "Bader charges", "method": {"name": "r²SCAN, with Bader's analysis of the density", "program": "our DFT code", "known_error": "In our tests on over 100 crystals, our DFT code's and VASP's mean charges of an element differed by 0.01 e in the median, and by about 0.3 e at most, in perchlorates, where our DFT code's match a calculation with all the electrons."}, "notes": ["Sites are numbered by element in the order of the structure's list, and are given only where an element's atoms differ by 0.05 e or more.", "A Bader charge is not an oxidation state: in a salt it's usually smaller, and in an alloy it also counts how the atoms share the space.", "Our own script averages the atoms' charges, and gives any maximum of the density on a bond between two like atoms of a non-metal or metalloid to those atoms.", "Electrons between the atoms, as in an electride, count as an atom's unless the density has a maximum there.", "The remaining notes are on the crystal's structure and ground state.", "r²SCAN leaves the 4f electron of trivalent Ce at the Fermi level, which can make an insulator a metal. A partly filled 4f shell has several states in r²SCAN, and a calculation can end in one that is up to 0.1 eV per atom above the lowest. r²SCAN puts the magnetic metals Cr, Fe and Co too low in energy beside many of their compounds, so one that has been made can seem unstable, most of all where that element is among its competing phases.", "r²SCAN can give a metal moments that are too large, or that the real one lacks, and can choose the wrong order."], "caution": "The crystal's structure or ground state is in some doubt; see the notes after the results.", "values": {"mean_charges_e": {"Ce": 1.33, "Co": -0.19, "B": -0.48}, "charges_of_unlike_sites_e": {"Co1": -0.19, "Co2": -0.14, "Co3": -0.21}, "mean_basin_volumes_Å3": {"Ce": 17.5, "Co": 11.8, "B": 8.0}}, "structure": {"cell": {"a": 5.082, "c": 9.59}, "sites": [["Ce", "1a", 0, 0, 0], ["Ce", "2e", 0, 0, 0.3415], ["Co", "2c", "1/3", "2/3", 0], ["Co", "3g", 0.5, 0, 0.5], ["Co", "6i", 0.5, 0, 0.2036], ["B", "4h", "1/3", "2/3", 0.3505]], "relaxed_in": "r²SCAN", "starting_structure": "a measured one from the Crystallography Open Database"}, "ground_state": {"method": "r²SCAN", "program": "our DFT code", "energy_above_hull_meV_per_atom": 14, "magnetic_order": "ferrimagnetic", "kind_of_order_is_decided_in_this_method": false}, "notes_on_the_results": {"notes": ["The remaining notes are on the crystal's structure and ground state.", "The magnetic order is undecided, since the lowest states are too close to rank with confidence."]}, "run_times": {"this_property": ["Our DFT code, r²SCAN single point with Bader charges (18 atoms, 600 k-points, spin-polarised): 1.7 min on 16 vCPUs (AMD EPYC)."]}}